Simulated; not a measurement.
{"formula": "C24H16Cl4Cu2FeN8", "space_group": "P-1", "property": "spin–orbit splittings at the band edges", "method": {"name": "r²SCAN with spin–orbit coupling", "program": "dft", "known_error": "In our tests on 11 semiconductors with no atom heavier than tellurium, r²SCAN's split-off energies were typically 5% under the measured ones (in Carrier and Wei, arXiv:cond-mat/0403409), while its gaps are usually too narrow, and its spin splittings have had only one test against measurement (Sakano et al., arXiv:1205.3005)."}, "notes": ["The bands, and so the gap, were made self-consistent with spin–orbit coupling, with no atom moved.", "The crystal has an inversion, which with time reversal keeps every level twofold, so no band's spins are split.", "Coordinates of k are in the reciprocal axes of the conventional cell.", "The remaining notes are on the crystal's structure and ground state.", "r²SCAN+rVV10 puts Cu's and Ag's filled d levels too high, so such a compound's gap is typically 0.6 to 1.1 eV too narrow, and can close."], "caution": "The crystal's structure or ground state is in some doubt; see the notes after the results.", "values": {"r²SCAN_gap_without_the_coupling_eV": 1.78, "r²SCAN_gap_with_the_coupling_eV": 1.77, "valence_top_at": "near k = (−0.33, 0.17, 0.08)", "conduction_bottom_at": "zone-boundary point k = (0, 0, 0.5)", "valence_spin_splitting_meV": 0, "valence_spin_splitting_coefficient_α_eV_Å": 0, "conduction_spin_splitting_meV": 0, "conduction_spin_splitting_coefficient_α_eV_Å": 0}, "structure": {"cell": {"a": 7.585, "b": 8.183, "c": 10.012, "alpha": 92.59, "beta": 90.1, "gamma": 87.82}, "sites": [["Cu", "2i", 0.4836, 0.2939, 0.8181], ["Fe", "1a", 0, 0, 0], ["C", "2i", 0.023, 0.4548, 0.2158], ["C", "2i", 0.0052, 0.6696, 0.8792], ["C", "2i", 0.0555, 0.1313, 0.2723], ["C", "2i", 0.0744, 0.4152, 0.3437], ["C", "2i", 0.0881, 0.2507, 0.3713], ["C", "2i", 0.2754, 0.1882, 0.853], ["C", "2i", 0.3029, 0.8036, 0.1268], ["C", "2i", 0.407, 0.7305, 0.6123], ["C", "2i", 0.4101, 0.5692, 0.6492], ["C", "2i", 0.466, 0.3566, 0.1479], ["C", "2i", 0.4641, 0.8532, 0.7002], ["C", "2i", 0.4728, 0.1925, 0.1764], ["N", "2i", 0.0136, 0.1709, 0.1472], ["N", "2i", 0.1651, 0.1152, 0.902], ["N", "2i", 0.1866, 0.878, 0.079], ["N", "2i", 0.4749, 0.5258, 0.7676], ["H", "2i", -0.0062, 0.4182, 0.8095], ["H", "2i", 0.0433, 0.6443, 0.9803], ["H", "2i", 0.067, 0.0025, 0.2917], ["H", "2i", 0.1038, 0.5095, 0.4187], ["H", "2i", 0.3607, 0.4726, 0.5834], ["H", "2i", 0.4101, 0.3966, 0.0544], ["H", "2i", 0.4265, 0.1021, 0.1036], ["H", "2i", 0.46, 0.9799, 0.6732], ["Cl", "2i", 0.1516, 0.1938, 0.5294], ["Cl", "2i", 0.3339, 0.7747, 0.4533]], "relaxed_in": "r²SCAN+rVV10", "starting_structure": "a measured one from the Crystallography Open Database"}, "ground_state": {"method": "r²SCAN+rVV10", "program": "dft", "energy_above_hull_meV_per_atom": 336, "magnetic_order": "none"}, "notes_on_the_results": {"notes": ["Without the coupling, neither edge is a threefold level that lies clear of the other bands, so no split-off energy is given.", "The remaining notes are on the crystal's structure and ground state.", "Its volume ends 12% smaller and its cell's a ends 8% shorter than in the measured structure from which it began. The calculation leaves out thermal and zero-point expansion.", "An atom of Fe has a shortest bond of 1.89 Å, against 2.14 in the starting structure. So it may have ended in a lower spin state than the real crystal's, and then the structure, moments and gap aren't the real one's."]}, "run_times": {"this_property": ["r²SCAN single point, 2 runs (55 atoms): 11 s (20 k-points) and 29 s (64 k-points) on 16 vCPUs (AMD EPYC).", "r²SCAN single point with band energies, 3 runs (55 atoms, 20 k-points): from 13 s (bands at 15 k-points) to 38 s (bands at 95 k-points) on 16 vCPUs (AMD EPYC), summing to 75 s.", "r²SCAN+SOC single point with band energies (55 atoms, 20 k-points, with a search for the band edges over many further k-points): 43 s on 16 vCPUs (AMD EPYC).", "Together these used 42 vCPU-minutes."]}}